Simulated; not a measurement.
{"formula": "CsLiPuBr6", "space_group": "P-31c", "property": "band gap", "method": {"name": "HSE06, without phonons or spin–orbit coupling", "program": "dft", "known_error": "We have no test on such magnets, and in our tests on four magnetic dioxides of actinides HSE06 missed the measured gap by 0.3 eV on average."}, "notes": ["The least direct gap is taken within one spin.", "HSE06's band edges were sought on its k-mesh, at points where the ground state's bands lie at or near their edges, and where its own levels pointed to a narrower gap. So a place that symmetry doesn't fix is usually taken from those bands, and is only rough.", "Spin–orbit coupling, which is left out, splits a partly filled f shell, and may change this gap markedly.", "Coordinates of k are in the reciprocal axes of the conventional cell.", "The remaining notes are on the crystal's structure and ground state.", "A partly filled 5f shell has several states in r²SCAN, and a calculation can end in one that is up to 0.1 eV per atom above the lowest, with another gap and another ranking of the magnetic orders.", "r²SCAN puts the filled 5f levels of plutonium too high and the empty ones too low, so the real gap may be much wider than r²SCAN's, as it was by 1.5 to 2 eV in our tests of three dioxides.", "r²SCAN+rVV10 can choose the wrong magnetic order, or give one to a crystal that really has none."], "caution": "The crystal's structure or ground state is in some doubt; see the notes after the results.", "values": {"band_gap_eV": 2.21, "gap_type": "indirect", "least_direct_gap_eV": 2.25, "least_direct_gap_at": "near k = (0.24, 0.24, 0.05)", "band_gap_with_spin_orbit_eV": null}, "structure": {"cell": {"a": 7.031, "c": 16.252}, "sites": [["Cs", "2b", 0, 0, 0], ["Li", "2c", "1/3", "2/3", 0.25], ["Pu", "2d", "2/3", "1/3", 0.25], ["Br", "12i", -0.0033, 0.3603, 0.6534]], "relaxed_in": "r²SCAN+rVV10", "starting_structure": "a calculated one from the Alexandria database"}, "ground_state": {"method": "r²SCAN+rVV10", "program": "dft", "energy_above_hull_meV_per_atom": 56, "band_gap_eV": 0.96, "band_gap_with_spin_orbit_eV": 1.15, "magnetic_order": "ferromagnetic", "kind_of_order_is_decided_in_this_method": false}, "notes_on_the_results": {"notes": ["Both edges belong to the majority spin.", "HSE06 with spin–orbit coupling isn't set up here for magnets. The change that the coupling makes in r²SCAN+rVV10 would leave a gap of 2.40 eV, but what it does to this partly filled shell there needn't hold in HSE06.", "The remaining notes are on the crystal's structure and ground state.", "The ground state's moments on plutonium are the spins alone, without the orbital moments that spin–orbit coupling brings. The real moments on plutonium, and their order, may be quite different, or they may vanish.", "The magnetic order is undecided, since the lowest states are too close to rank with confidence.", "A distortion to a lower symmetry strains the crystal by up to 1.2% and shifts atoms by up to 0.06 Å, which is averaged out in the structure that is given."]}, "run_times": {"this_property": ["HSE06 single point with band energies, 2 runs (18 atoms, 12 k-points, bands at 4 k-points, spin-polarised): 10 to 13 min each on 32 vCPUs (Intel Xeon).", "PBEsol+U single point, 2 runs (18 atoms, 9 k-points, spin-polarised): 38 s to 3.6 min each on 4 vCPUs (Intel Xeon).", "PBEsol+U search for the lowest filling of the orbitals (18 atoms, 9 k-points, spin-polarised, light settings): 5.5 min on 4 vCPUs (Intel Xeon).", "Together these used 13 vCPU-hours."]}}